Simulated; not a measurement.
{"formula": "Ca6Mg3Al", "space_group": "P2_1/m", "property": "relaxed structure and formation energy", "method": {"name": "r²SCAN", "program": "dft", "known_error": "On alloys and other crystals with few anions or none in our tests, it missed measured formation enthalpies by 0.05 eV per atom and volumes by 1.5% on average. Its competing phases and elements may have used any of our builds. Put on one zero, their energies agreed within 0.13 meV per atom in nine of ten, but about one magnetic run in fifty ended in another state."}, "notes": ["The hull is built from a list of measured and predicted phases of these elements, in the same method. Most of those were relaxed by a learned potential and then loosely by DFT, which in a few left the potential's cell as it was.", "The states at the Fermi level are averaged over about 0.1 eV.", "A label such as Ca1 counts that element's sites, in the structure's order.", "The formation energy is relative to fcc Ca, hcp Mg and fcc Al.", "Our list of phases has no other structure of this formula, so none was compared."], "values": {"formation_energy_eV_per_atom": -0.076, "energy_above_hull_meV_per_atom": 51, "cohesive_energy_eV_per_atom": 2.2, "band_gap_eV": 0.0, "states_at_fermi_level_per_eV_per_atom": 0.74, "unenhanced_sommerfeld_coefficient_mJ_per_K2_per_mol_of_atoms": 1.74, "density_g_per_cm3": 1.76, "volume_Å3_per_atom": 32.13, "magnetic_order": "none", "dimensions_of_bonding": 3, "is_polar": false, "nearest_neighbours_Å": {"Ca–Al": 3.11, "Ca–Mg": 3.29, "Ca–Ca": 3.54}, "neighbours": {"Ca1": "7 Mg at 3.30 to 3.64 Å and 5 Ca at 3.70 to 3.87 Å [anticuboctahedron]", "Ca2": "4 Mg (1 at 3.32, 2 at 3.61 and 1 at 3.82 Å), 3 Al (2 at 3.33 and 1 at 3.42 Å) and 7 Ca at 3.54 to 3.96 Å", "Ca3": "8 Ca at 3.59 to 3.79 Å and 4 Mg (2 at 3.65, 1 at 3.77 and 1 at 3.85 Å)", "Ca4": "1 Al at 3.12 Å, 4 Mg (1 at 3.38, 2 at 3.47 and 1 at 3.79 Å) and 6 Ca at 3.59 to 3.86 Å", "Ca5": "3 Mg (1 at 3.31 and 2 at 3.66 Å), 3 Al (1 at 3.34 and 2 at 3.38 Å) and 7 Ca at 3.54 to 3.87 Å", "Ca6": "1 Al at 3.11 Å, 5 Mg at 3.29 to 3.57 Å and 5 Ca (2 at 3.63, 2 at 3.89 and 1 at 3.96 Å)", "Mg1": "8 Ca at 3.29 to 3.66 Å and 3 Mg (1 at 3.61 and 2 at 3.63 Å)", "Mg2": "10 Ca at 3.47 to 3.79 Å and 1 Mg at 3.61 Å", "Mg3": "9 Ca at 3.31 to 3.85 Å and 2 Mg at 3.63 Å", "Al": "8 Ca at 3.11 to 3.42 Å [cube]"}, "shortest_distances_of_other_pairs_Å": {"Mg–Al": 3.99}, "lowest_mixture_of_other_formulas": [{"formula": "CaMg2", "space_group": "P6_3/mmc", "share_of_atoms": 0.45, "formation_energy_eV_per_atom": -0.131, "structure_is_from": "the Materials Project"}, {"formula": "Ca8Al3", "space_group": "P-1", "share_of_atoms": 0.367, "formation_energy_eV_per_atom": -0.185, "structure_is_from": "the Materials Project"}, {"formula": "Ca", "share_of_atoms": 0.183}], "energy_above_that_mixture_meV_per_atom": 51}, "structure": {"cell": {"a": 9.667, "b": 5.668, "c": 12.387, "beta": 108.79}, "sites": [["Ca", "2e", 0.0209, 0.25, 0.4107], ["Ca", "2e", 0.273, 0.25, 0.9997], ["Ca", "2e", 0.3558, 0.25, 0.3199], ["Ca", "2e", 0.4039, 0.25, 0.6282], ["Ca", "2e", 0.6436, 0.25, 0.1757], ["Ca", "2e", 0.8477, 0.25, 0.8349], ["Mg", "2e", 0.1103, 0.25, 0.7194], ["Mg", "2e", 0.7373, 0.25, 0.5309], ["Mg", "2e", 0.9565, 0.25, 0.1209], ["Al", "2e", 0.5568, 0.25, 0.8918]], "relaxed_in": "r²SCAN", "before_relaxation": {"source": "a calculated one from the Alexandria database", "space_group": "P2_1/m", "cell": {"a": 9.652, "b": 5.673, "c": 12.291, "beta": 108.51}, "sites": [["Ca", "2e", 0.0239, 0.25, 0.4111], ["Ca", "2e", 0.2723, 0.25, 0.9991], ["Ca", "2e", 0.3532, 0.25, 0.3174], ["Ca", "2e", 0.4091, 0.25, 0.6275], ["Ca", "2e", 0.6439, 0.25, 0.1785], ["Ca", "2e", 0.8496, 0.25, 0.8331], ["Mg", "2e", 0.1155, 0.25, 0.717], ["Mg", "2e", 0.735, 0.25, 0.5278], ["Mg", "2e", 0.9552, 0.25, 0.1197], ["Al", "2e", 0.5582, 0.25, 0.8929]]}}, "notes_on_the_results": {"notes": ["DFT reaches this structure both by itself and after a learned potential has taken the relaxation's first steps. No distortion of lower symmetry was looked for, except any that an order of spins or orbitals brings, so the crystal may be unstable against one.", "The relaxed crystal is itself among the listed phases, one from Alexandria.", "No moments survive from a start with parallel spins."]}, "run_times": {"relaxation_and_ground_state": ["The learned potential PET-MAD, first guess at the structure, which DFT may not use (20 atoms): 21 s on 4 vCPUs (Intel Xeon).", "r²SCAN single point, 2 runs (20 atoms, 18 k-points, spin-polarised): 62 to 65 s each on 4 vCPUs (Intel Xeon).", "r²SCAN single point, 3 runs (20 atoms): from 6 s (48 k-points, light settings) to 20 s (48 k-points, spin-polarised, light settings) on 16 vCPUs (Intel Xeon), summing to 41 s.", "r²SCAN relaxation, 2 runs (20 atoms): 5 s (32 k-points, 2 steps) and 1.9 min (60 k-points, 6 steps) on 16 vCPUs.", "r²SCAN single point with band energies (20 atoms, 72 k-points, bands at 119 k-points): 42 s on 16 vCPUs (AMD EPYC).", "Together these used 63 vCPU-minutes."]}}